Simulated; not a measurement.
{"guest": "I", "face": "ZrSi₂(021)", "about": "I in place of Zr, from the face inwards. That bears on whether it gathers at the face of a growing film of ZrSi2, or is buried in it. The face was cut from the crystal with a = 3.70, b = 14.79, c = 3.67 Å, with Si outermost.", "method": "Plane-wave PAW DFT in VASP 6.6.1, with its usual datasets at 450 eV. rev-vdW-DF2 made the structures, from the proposals of the learned potential PET-MAD. RPBE, BEEF-vdW and r²SCAN+rVV10 are single points on those, with all lengths scaled to each one's own lattice. The face is an ideal one, in a small cell with no other defect, and energies are electronic unless they say otherwise. The slab is Zr16Si32, 12.2 Å thick with its lowest 16 atoms held, in a cell of 0.61 nm² by 25.7 Å. Its k-mesh is 3×3 for structures and 4×5 shifted for energies, which are extrapolated from a Gaussian smearing of 0.2 eV, and have a dipole correction. The slab's runs have no spin, and each state was tested for a magnet from one start in rev-vdW-DF2. Against rev-vdW-DF2's, lengths are +0.7% in RPBE, +0.0% in BEEF-vdW, -0.2% in r²SCAN+rVV10. The guest is counted from HI less ½ H2, in the gas, and the atom that it replaces from solid Zr, which needn't be in equilibrium with this compound.", "search": "One Zr atom was replaced in each of 3 of its planes. At each site, PET-MAD relaxed 32 starts up to 1.5 Å off the site, and DFT the lowest one or two that stayed within 2.4 Å of it and left the other atoms on theirs. Any structure in which whole planes of the film had slid was set aside, even if lower, since these values are for the unfaulted film. The guest may be lower between the atoms, on top of the face, or where a neighbour has filled the site, none of which is sought here, and nor is any barrier.", "known_errors": ["Our check against measurements, mostly quoted ones, had only lone atoms in pure metals, with no halogen and only two on a lattice site. It added the interstitials' zero-point energies. For the deepest H's energy against the enthalpy of solution in the bulk, in 14 cases (H), rev-vdW-DF2 was off by a mean 0.11 eV (24% of their mean size), and by 21% in the changes between them, which met our mark. The first figure is 42% in RPBE, 52% in BEEF-vdW and 23% in r²SCAN+rVV10. For the face's state against the deepest, beside the enthalpy of segregation, in 15 cases (C, S, Si and H), rev-vdW-DF2 was off by a mean 0.29 eV (23% of their mean size), and by 56% in the changes between them, which missed our mark. The first figure is 25% in RPBE, 25% in BEEF-vdW and 30% in r²SCAN+rVV10. Those on a lattice site were off by 0.70 eV (50%) and 0.75 eV (79%), against measurements that we had marked beforehand as weak.", "In random samples, the differences between a case's states and tops moved by a mean 0.01 eV (1% of their mean size) and at most 0.10 eV, in 174 cases, with two more k-points each way in rev-vdW-DF2. Lone atoms' formation energies then moved by a mean 0.01 eV (1% of their mean size) and at most 0.14 eV, in 171 cases. The Bader charges' grid wasn't tested.", "Our DFT code, a second code with its own datasets, differed on the energies between states and tops by a mean 0.02 eV (1% of their mean size) and at most 0.14 eV, in 122 cases, and in r²SCAN+rVV10 by a mean 0.02 eV (1% of their mean size) and at most 0.15 eV, in 122 cases. It didn't repeat the formation energies.", "On lattice sites, a larger slab moved those differences in rev-vdW-DF2 by a mean 0.11 eV (13% of their mean size) and at most 0.53 eV, in 18 cases, and the formation energies by a mean 0.09 eV (5% of their mean size) and at most 0.59 eV, in 20 cases.", "Between the atoms, a larger slab moved those differences in rev-vdW-DF2 by a mean 0.08 eV (4% of their mean size) and at most 0.37 eV, in 9 cases, and the formation energies by a mean 0.05 eV (4% of their mean size) and at most 0.20 eV, in 9 cases.", "With three times the starts, on the same potential, 1 of 119 states and 1 of 15 tops were new or over 0.05 eV lower."], "sites": [{"site_under_the_outermost_atoms_Å": 1.1, "outcome": "No minimum was found with the guest on that site. DFT's starts ended 2 with the guest over 2.4 Å from the site."}, {"site_under_the_outermost_atoms_Å": 4.3, "the_guest_lies": "beside or over the vacancy, rather than in it", "formation_energy_eV": {"rev-vdW-DF2": 6.15, "RPBE": 6.75, "BEEF-vdW": 6.58, "r²SCAN+rVV10": 6.83, "range": "0.68 eV, 10% of their mean size", "signs": "agree"}, "energy_over_that_at_4.6_Å_eV": {"rev-vdW-DF2": 0.75, "RPBE": 0.72, "BEEF-vdW": 0.71, "r²SCAN+rVV10": 0.81, "range": "0.10 eV, 13% of their mean size", "signs": "agree"}, "in_rev-vdW-DF2": {"move_off_the_site_Å": 0.93, "height_over_the_clean_face's_outermost_atoms_Å": -4.07, "nearest_neighbours_Å": {"Si": [2.7, 2.71, 2.72, 2.85, 2.86, 3.0, 3.27, 3.28], "Zr": [3.08]}, "bader_charge_e": -0.33, "largest_move_of_a_film_atom_Å": 0.88, "it_and_its_neighbours_Å": "I 0.00 0.00 -4.07; Si -1.59 1.79 -5.33; Si -0.68 -2.30 -5.32; Si -2.49 -0.57 -3.14; Si 0.51 2.05 -2.17; Si 1.30 -1.66 -2.15; Si -0.18 -0.04 -7.07; Zr -0.70 -0.16 -1.08; Si 1.91 2.24 -5.51; Si 2.66 -1.22 -5.55"}}, {"site_under_the_outermost_atoms_Å": 4.6, "the_guest_lies": "beside or over the vacancy, rather than in it", "formation_energy_eV": {"rev-vdW-DF2": 5.4, "RPBE": 6.03, "BEEF-vdW": 5.87, "r²SCAN+rVV10": 6.02, "range": "0.63 eV, 11% of their mean size", "signs": "agree"}, "in_rev-vdW-DF2": {"move_off_the_site_Å": 1.03, "height_over_the_clean_face's_outermost_atoms_Å": -3.68, "nearest_neighbours_Å": {"Si": [2.64, 2.66, 2.84, 2.85, 2.95, 3.03]}, "bader_charge_e": -0.34, "largest_move_of_a_film_atom_Å": 1.22, "it_and_its_neighbours_Å": "I 0.00 0.00 -3.68; Si 1.09 2.40 -3.50; Si 1.99 -1.75 -3.55; Si -2.47 1.34 -3.28; Si -1.61 -2.32 -3.28; Si 2.33 0.48 -5.44; Si 0.55 0.10 -0.71"}}], "doubts": ["Some of these results are doubtful; see the notes after them."], "notes_on_the_results": {"doubts": ["The state at 4.6 Å has one of the film's atoms 1.2 Å off its site, so its energy includes that rearrangement."]}, "run_times": ["rev-vdW-DF2 single points on a crystal at several volumes in VASP, 2 runs (2 to 6 atoms): 289 to 877 s each on 16 vCPUs (AMD EPYC, Intel Xeon).", "RPBE single points on a crystal at several volumes in VASP, 2 runs (2 to 6 atoms): 52 to 248 s each on 16 vCPUs (Intel Xeon).", "BEEF-vdW single points on a crystal at several volumes in VASP, 2 runs (2 to 6 atoms): 356 to 932 s each on 16 vCPUs (Intel Xeon).", "r²SCAN+rVV10 single points on a crystal at several volumes in VASP, 2 runs (2 to 6 atoms): 272 to 2,069 s each on 16 vCPUs (AMD EPYC).", "a search with the learned potential PET-MAD, 4 runs (48 atoms): 30 to 54 s each on 16 vCPUs (AMD EPYC, Intel Xeon).", "rev-vdW-DF2 relaxation of a slab in VASP, with the learned potential PET-MAD choosing the steps, 7 runs (48 atoms): 374 to 1,852 s each on 16 vCPUs (AMD EPYC, Intel Xeon).", "rev-vdW-DF2 single point on a slab in VASP, with Bader's charges by critic2, 3 runs (48 atoms): 397 to 565 s each on 16 vCPUs (AMD EPYC, Intel Xeon).", "RPBE, BEEF-vdW and r²SCAN+rVV10 single points on a slab in VASP, 3 runs (48 atoms): 1,363 to 2,293 s each on 16 vCPUs (AMD EPYC, Intel Xeon).", "rev-vdW-DF2 test for spin in VASP, 3 runs (48 atoms): 913 to 939 s each on 16 vCPUs (AMD EPYC, Intel Xeon).", "rev-vdW-DF2 relaxation of a molecule, and its single points in four functionals, in VASP, 2 runs (2 atoms): 132 to 291 s each on 16 vCPUs (AMD EPYC, Intel Xeon)."]}